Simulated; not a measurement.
{"formula": "AlVTe2O8", "space_group": "P2_1/c", "property": "relaxed structure and ground state", "method": {"name": "PBE+U (U = 2.4 eV on V)", "program": "dft", "in_general": "The crystal is relaxed with density functional theory in a plane-wave PAW code, using PBE+U, with spin. That is PBE, a GGA functional, with Dudarev's U of 2.4 eV on V, 2.8 eV on Cr, 3.9 eV on Mn, 3.5 eV on Fe, 3.32 eV on Co, 6.2 eV on Ni, 4.38 eV on Mo and 6.2 eV on W. DFT starts from a learned potential's guess (PET-MAD or PET-OMat) where that lies near the starting structure, and from the starting structure too where the guess goes far. A few collinear magnetic orders are tried wherever a moment survives, and the relaxation keeps the starting symmetry unless such an order, or an order of the orbitals, lowers it. All this is at 0 K, for perfectly ordered crystals, without zero-point energy, spin–orbit coupling or long-range dispersion forces. Each U acts on the metal's d orbitals, made orthogonal to its neighbours' orbitals. The values are those that Wang et al. use (2021, Sci. Rep. 11, 15496), but we refitted V's, Cr's and Fe's to measured enthalpies, since theirs act on other orbitals and are too strong on these. With a U the d electrons can settle in several states. So where a magnetic ion's electrons have a choice of orbitals, or a magnet has little or no gap, the DFT code searches for the lowest state within the cell. Where its orbitals have less symmetry than the crystal, the atoms are free to follow.", "caveats": ["The reference energies of O₂, F₂, Cl₂ and each metal with a U, and most values of U, were fitted to measured formation enthalpies, which may have included this crystal's."]}, "structure": {"cell": {"a": 8.321, "b": 4.896, "c": 17.841, "beta": 112.42}, "sites": [["Al", "4e", 0.0087, 0.2388, 0.1743], ["V", "4e", 0.2643, 0.2221, 0.426], ["Te", "4e", 0.2034, 0.6527, 0.071], ["Te", "4e", 0.3148, 0.7412, 0.777], ["O", "4e", 0.0362, 0.092, 0.5808], ["O", "4e", 0.0972, 0.0518, 0.9008], ["O", "4e", 0.0968, 0.5577, 0.2506], ["O", "4e", 0.2087, 0.5731, 0.8605], ["O", "4e", 0.2192, 0.0641, 0.211], ["O", "4e", 0.3243, 0.1121, 0.5312], ["O", "4e", 0.3654, 0.5949, 0.1809], ["O", "4e", 0.4282, 0.1341, 0.9137]], "relaxed_in": "PBE+U (U = 2.4 eV on V)", "starting_structure": "a measured one from the Crystallography Open Database", "before_relaxation": {"space_group": "P2_1/c", "cell": {"a": 7.935, "b": 4.841, "c": 17.697, "beta": 112.86}, "sites": [["Al", "4e", 0.0121, 0.2488, 0.1756], ["V", "4e", 0.2713, 0.2241, 0.4285], ["Te", "4e", 0.2065, 0.6642, 0.0697], ["Te", "4e", 0.3295, 0.7344, 0.7791], ["O", "4e", 0.0339, 0.0806, 0.5798], ["O", "4e", 0.0967, 0.0465, 0.9007], ["O", "4e", 0.0995, 0.5707, 0.2507], ["O", "4e", 0.2224, 0.5689, 0.8616], ["O", "4e", 0.2324, 0.0759, 0.2144], ["O", "4e", 0.3317, 0.1088, 0.534], ["O", "4e", 0.3723, 0.6117, 0.1797], ["O", "4e", 0.4444, 0.1263, 0.9202]]}}, "values": {"volume_Å3_per_atom": 14.0, "density_g_per_cm3": 4.56, "formation_energy_eV_per_atom": -2.049, "band_gap_eV": 2.85, "least_direct_gap_eV": 2.85, "magnetic_order": "none"}, "measured": ["Measured at 298 K: a = 7.935 Å, b = 4.841 Å, c = 17.697 Å and β = 112.86° (Bae et al., Inorganic Chemistry, 2016; COD 4344686). The relaxed volume is 7.3% larger. In the measured cell, the relaxed fractional coordinates put every atom within 0.14 Å of its measured place."], "notes_on_the_results": {"notes": ["Relaxed AlVTe₂O₈: space group P2_1/c, 48 atoms in the primitive cell, 14.00 Å³ per atom, 4.56 g/cm³", "Neighbours: Al has 6 O at 1.83 to 2.06 Å [AlO₆ octahedron, uneven bonds, angles 80 to 99°]. V has 4 O at 1.62 to 1.83 Å [VO₄ tetrahedron, uneven bonds]. Te1 has 3 O (1 at 1.89 and 2 at 1.93 Å) [TeO₃ trigonal pyramid]. Te2 has 4 O at 1.88 to 2.16 Å. O1 and O5 have 1 Te at 1.88 to 1.89 Å and 1 Al at 1.83 to 1.95 Å (Te–O–Al 133 to 135°). O2 has 1 V at 1.70 Å and 1 Al at 1.92 Å (V–O–Al 141°). O3 has 1 Te at 1.96 Å and 2 Al at 2.02 and 2.06 Å. O4 has 1 V at 1.80 Å, 1 Al at 1.91 Å (V–O–Al 125°) and 1 Te at 2.16 Å. O6 has 1 V at 1.83 Å and 1 Te at 1.93 Å (V–O–Te 127°). O7 has 2 Te at 1.93 and 2.08 Å (120° apart). O8 has 1 V at 1.62 Å. The shortest Al–V distance is 3.30 Å and Al–Al 3.69 Å.", "The strongest bonds, judged by their lengths, form layers, and the shortest contact between those is Te–O at 2.97 Å.", "Formation energy: −2.049 eV per atom, from fcc Al (space group Fm-3m), V's fitted energy, trigonal Te (space group P3_121) and O₂'s fitted energy.", "Magnetism: no moments survive from a start with parallel spins.", "Occupations of the d shells' natural orbitals, out of 1 for each spin, with U = 2.4 eV on V: V, 0.38, 0.35, 0.33, 0.30, 0.28 in both spins.", "Band gap (PBE+U): 2.85 eV, direct, at the zone-boundary point k = (0.5, 0, 0). The valence bands are as high at a point near k = (0.35, 0, −0.54), to within 0.01 eV. Here k is in the reciprocal axes of the conventional cell."]}, "run_times": {"this_calculation": ["The learned potential PET-OMat, first guess at the structure, which DFT may not use (48 atoms): 19 s on 4 vCPUs (AMD EPYC).", "PBE+U single point (48 atoms, 16 k-points, spin-polarised): 40 s on 16 vCPUs (Intel Xeon).", "PBE+U relaxation, 2 runs (48 atoms): 21 s (70 k-points, 2 steps) and 39 s (16 k-points, 12 steps) on 16 vCPUs (AMD EPYC).", "PBE+U single point with band energies, 4 runs (48 atoms, 70 k-points): from 17 s (bands at 11 k-points) to 24 s (bands at 41 k-points) on 16 vCPUs, summing to 81 s.", "Together these used 50 vCPU-minutes."]}}